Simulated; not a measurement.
{"material": "amorphous Si₅₈Al₃₃Ca₉ oxide", "nominal_atomic_percent": {"Al": 12.02, "Ca": 3.28, "O": 63.57, "Si": 21.13}, "how_its_cells_were_made": "The learned potential PET-MAD-S 1.6 cooled 6 melts of about 99 atoms (starting temperature 3800 to 4400 K) at 85 to 96 K/ps, with its pressure corrected to DFT's, to 45% of their starting temperature, and then to 300 K in a few ps. VASP, in r²SCAN+rVV10 without spin, then relaxed each glass's atoms and volume at 0 K. Springs kept the hot anions from pairing. So fast a quench leaves more disorder than a real glass has, and the composition may really crystallise or unmix.", "cell": "Number 5 of 6. One cell's values scatter about the glass's.", "atoms_in_the_cell": {"Al": 12, "Ca": 3, "O": 63, "Si": 21}, "structure": {"method": "A learned potential's quench, last relaxed in r²SCAN+rVV10 by our DFT code.", "cubic_cell_side_angstrom": 10.934, "positions_angstrom": {"Al": [[4.21, 0.9, 0.67], [5.91, 4.65, 9.92], [1.26, 6.3, 2.5], [1.52, 10.68, 10.15], [5.17, 9.08, 6.93], [1.69, 3.75, 3.03], [5.58, 2.86, 7.14], [3.71, 0.75, 8.85], [2.51, 10.41, 6.82], [3.99, 6.66, 8.82], [6.19, 6.01, 7.08], [8.5, 7.3, 1.7]], "Ca": [[4.42, 0.65, 3.84], [10.88, 9.9, 2.96], [7.76, 9.47, 4.7]], "O": [[9.87, 3.63, 0.29], [9.53, 8.57, 1.04], [9.93, 6.13, 5.01], [3.01, 4.33, 6.23], [5.13, 4.36, 3.1], [4.18, 10.45, 1.71], [7.54, 1.97, 2.54], [7.06, 10.91, 0.83], [4.78, 9.13, 5.19], [4.95, 7.36, 7.49], [9.12, 5.7, 1.66], [3.92, 2.47, 7.99], [9.72, 3.32, 2.89], [1.34, 6.29, 6.28], [3.34, 5.06, 8.7], [1.42, 3.33, 8.25], [9.65, 3.14, 8.81], [2.12, 6.74, 1.09], [1.97, 10.89, 8.45], [5.39, 6.44, 9.96], [8.39, 7.6, 3.42], [2.56, 0.82, 5.69], [1.94, 0.3, 3.18], [2.0, 5.32, 3.88], [2.92, 3.62, 1.89], [7.53, 4.08, 4.07], [2.8, 0.93, 10.53], [10.81, 10.26, 10.4], [4.17, 10.39, 7.61], [7.46, 3.97, 10.14], [9.95, 8.87, 4.95], [4.98, 4.1, 0.32], [10.18, 7.04, 7.51], [2.89, 7.73, 9.54], [0.17, 7.49, 3.1], [2.2, 9.24, 0.56], [10.48, 4.46, 6.79], [3.57, 6.82, 5.11], [7.61, 6.68, 7.78], [8.83, 0.14, 6.68], [7.01, 7.25, 0.89], [10.93, 0.44, 4.88], [9.33, 5.69, 9.56], [6.56, 1.48, 7.38], [8.99, 8.34, 9.4], [5.44, 3.03, 5.39], [0.57, 4.73, 2.02], [7.63, 10.89, 9.16], [6.77, 9.72, 6.93], [8.85, 10.64, 2.88], [6.36, 10.74, 3.45], [5.97, 9.06, 10.13], [3.03, 8.55, 3.19], [10.75, 1.87, 6.88], [4.82, 1.99, 1.86], [5.84, 4.45, 8.02], [1.33, 2.66, 4.26], [4.49, 7.94, 1.06], [8.8, 2.01, 4.96], [5.17, 0.61, 10.06], [0.4, 7.73, 10.24], [5.99, 5.6, 5.43], [2.28, 9.02, 5.8]], "Si": [[8.38, 2.81, 3.62], [9.95, 4.38, 1.7], [9.02, 4.13, 9.93], [10.11, 8.79, 10.5], [3.38, 8.4, 4.81], [4.52, 3.6, 1.77], [1.9, 7.7, 10.78], [10.82, 3.22, 7.73], [5.98, 4.3, 4.49], [7.47, 0.33, 2.4], [10.69, 6.0, 6.41], [9.84, 7.51, 4.17], [8.97, 6.93, 8.57], [7.43, 0.14, 7.55], [3.49, 9.03, 1.7], [6.53, 10.58, 10.3], [9.8, 1.12, 5.83], [2.89, 3.82, 7.8], [5.76, 7.7, 0.08], [1.47, 1.08, 4.49], [2.52, 5.65, 5.4]]}}, "density": {"method": "The volume that VASP's r²SCAN+rVV10 gave after the learned potential's quench.", "known_error": "It was 4% from the measured density (root mean square) in 45 oxide glasses and dense films.", "g_per_cm3": 2.59}, "thermal_conductivity": {"method": "Calculated by the harmonic theory of Allen and Feldman, in r²SCAN+rVV10 without spin, by our plane-wave PAW DFT code. That relaxed the cell's atoms again at its volume, to 0.003 eV/Å, and found its force constants by perturbation theory, at 500 eV and Γ. They were interpolated to 4×4×4 wavevectors, with the long-ranged forces of the Born charges. A mode's diffusivity sums its couplings to the others by the heat flux, and we gave that sum's delta function a Gaussian's standard deviation of 1.5 meV, which is four spacings of the lower half of the modes. The modes have Bose–Einstein statistics, and the structure is frozen at every temperature. Anharmonicity, the long free paths of sound waves, any electrons' heat and a film's interfaces are left out.", "known_error": "It usually reads low, and it failed its check on films. For about 55 bulk oxide glasses at room temperature, it gave a median 0.8 of the measured value, and 0.65 to 1.1 for eight in ten. About a quarter of those were measured as diffusivities, which we multiplied by our own heat capacities. For 19 oxide and nitride films the median was 0.8 too, but that range was 0.5 to 1.6, and it predicted the changes between one laboratory's films no better than assuming none. In–Zn and In–Ga–Zn oxides read 0.45 to 0.75, and no oxide of Hf or Zr could be checked. Other temperatures are nearly unchecked, and the cold values can be much lower still, as Si₃N₄'s was at 100 K.", "at_300_k_w_per_m_k": 1.0, "along_x_y_and_z_at_300_k_w_per_m_k": [1.01, 0.855, 1.13], "by_temperature_w_per_m_k": {"100 K": 0.482, "150 K": 0.685, "200 K": 0.825, "250 K": 0.926, "300 K": 1.0, "400 K": 1.1, "500 K": 1.16, "600 K": 1.2}}, "dielectric_response": {"method": "Perturbation theory in r²SCAN+rVV10 by our DFT code, on a shifted 2×2×2 mesh, with the ions' part from the harmonic modes at Γ. One soft mode can dominate that part in a cell.", "known_error": "These weren't themselves checked against measurements. In 356 oxide cells both constants were a median 2% above those of a method in VASP, whose static constant erred by about 25% against measured oxides. That one was 1.6 to 1.8 times too high for five of nine films with much La or Zr, and only 0.4 to 0.6 of the four highest measured constants, those of Nb₂O₅, SrTa₂O₆, LaLuO₃ and a bismuth borate.", "electronic_dielectric_constant": 2.43, "static_dielectric_constant": 5.55, "mean_born_charges_e": {"Al": 2.69, "Ca": 2.32, "O": -1.68, "Si": 3.18}}, "run_times": ["r²SCAN+rVV10 relaxation, perturbation theory with a field and Allen–Feldman sums in our DFT code (99 atoms): 406 s on 16 vCPUs (AMD EPYC)."]}